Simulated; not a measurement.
{"formula": "C15H10O6Zn", "space_group": "P2/c", "property": "orbital make-up of the electronic states", "method": {"name": "r²SCAN+rVV10, with Löwdin's projections of the states", "program": "our DFT code", "known_error": "In our tests on 61 crystals, our DFT code and VASP agreed within 0.05 eV on a centre and 1 point on a share nine times in ten, but another choice of orbitals often changes a share by 10 to 60% of itself, and typically moves a centre by 0.1 eV, or by 0.3 for an early metal's d and 0.7 for a metal's p."}, "notes": ["Our DFT code projects the states on free atoms' orbitals, made orthogonal by Löwdin's method, and our own script averages over energy, so counts and shares are approximate.", "A shell's centre is the mean energy of the middle 80% of its filled states, over all its element's atoms, and its marks are the means around their 10% and 90% points. Its count includes its share of the bonds, so a formally empty shell has one too.", "What a shell has below the lowest energy that is counted, as in the 2s bands of N, O and F, is left out, so its count can be short.", "In our tests against measurement (in arXiv:1505.05245 and arXiv:2007.11150), r²SCAN put the d states of Zn and Cd 1.6 to 3.2 eV too high.", "Energies are from the valence-band top, and states are counted down to −12 eV, or −17 for Zn 3d. A shell may have gaps between its marks, so its centre is a mean and needn't be a level. Weight in a distant band can pull a mark far out, and the centre too.", "The shares of the highest filled and the lowest empty state are means over any states that are degenerate with them. Those within 0.3 eV can differ, since a flatter band nearby can outweigh that state.", "The rest of the states lies in shells that aren't named, such as most elements' outer s, or in no orbital, as between the atoms. Most metals' empty p shells aren't projected on, so their neighbours' counts and shares take in part of that weight.", "The remaining notes are on the crystal's structure and ground state.", "The gap in r²SCAN+rVV10 is typically 20 to 30% too narrow, by our tests."], "values": {"filled_shells": {"Zn 3d": {"electrons_per_atom": 9.9, "centre_eV": -4.29, "lower_mark_eV": -6.0, "upper_mark_eV": -2.5}, "H 1s": {"electrons_per_atom": 0.6, "centre_eV": -5.56, "lower_mark_eV": -9.2, "upper_mark_eV": -2.5}, "C 2p": {"electrons_per_atom": 2.7, "centre_eV": -4.51, "lower_mark_eV": -9.3, "upper_mark_eV": -0.7}, "O 2p": {"electrons_per_atom": 4.8, "centre_eV": -3.52, "lower_mark_eV": -7.6, "upper_mark_eV": -0.6}}, "shares_within_0.3_eV_of_the_valence_band_top_percent": {"O 2p": 56, "C 2p": 40, "H 1s": 1, "the rest": 3}, "shares_within_0.3_eV_of_the_conduction_band_bottom_percent": {"C 2p": 71, "O 2p": 25, "the rest": 3}, "shares_of_the_highest_filled_state_percent": {"C 2p": 66, "O 2p": 31, "the rest": 2}, "shares_of_the_lowest_empty_state_percent": {"C 2p": 68, "O 2p": 28, "the rest": 3}}, "structure": {"cell": {"a": 14.415, "b": 6.365, "c": 6.894, "beta": 103.81}, "sites": [["Zn", "2e", 0, 0.1878, 0.25], ["H", "4g", 0.0287, 0.4073, 0.8606], ["H", "4g", 0.172, 0.4689, 0.1417], ["H", "4g", 0.3019, 0.0885, 0.4778], ["H", "4g", 0.3323, 0.3682, 0.7559], ["H", "4g", 0.461, 0.0704, 0.0961], ["C", "2f", 0.5, 0.4757, 0.25], ["C", "4g", 0.1309, 0.0863, 0.9778], ["C", "4g", 0.2272, 0.1804, 0.052], ["C", "4g", 0.2356, 0.3834, 0.1315], ["C", "4g", 0.309, 0.0683, 0.0406], ["C", "4g", 0.3248, 0.4735, 0.1969], ["C", "4g", 0.3985, 0.1581, 0.1088], ["C", "4g", 0.4073, 0.3617, 0.1875], ["O", "2e", 0, 0.497, 0.25], ["O", "2f", 0.5, 0.6685, 0.25], ["O", "4g", 0.0574, 0.1907, 0.9892], ["O", "4g", 0.1259, 0.0952, 0.4014]], "relaxed_in": "r²SCAN+rVV10", "starting_structure": "a measured one from the Crystallography Open Database"}, "ground_state": {"method": "r²SCAN+rVV10", "program": "our DFT code", "energy_above_hull_meV_per_atom": 181, "magnetic_order": "none"}, "notes_on_the_results": {"notes": ["The remaining notes are on the crystal's structure and ground state.", "Its volume ends 5% smaller than in the measured structure from which it began. The calculation leaves out thermal and zero-point expansion."]}, "run_times": {"this_property": ["Our DFT code, r²SCAN+rVV10 single point with density of states (64 atoms, 48 k-points, 324-point k-mesh for the density of states): 95 s on 16 vCPUs (AMD EPYC)."]}}